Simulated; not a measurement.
{"material": "amorphous Ge₇₀Zr₃₀ oxide", "family": "optical oxide films and glasses", "design": {"base": "Ge", "second": "Zr", "second_percent": 30, "third": null, "third_percent": 0, "fourth": null, "fourth_percent": 0}, "nominal_atomic_percent": {"Ge": 23.33, "O": 66.67, "Zr": 10.0}, "method": "One cell of this glass, which learned potentials quenched from the melt and DFT then relaxed. One cell's values scatter about the glass's. Springs kept the hot anions from pairing. So fast a quench leaves more disorder than a real glass has, and the composition may really crystallise or unmix. VASP then calculated the cells in r²SCAN+rVV10 at one k-point, without spin. A learned potential proposes how the ions follow a strain or a field, and directions in which it slides are pinned. That can leave one cell's modulus a fifth too high. The moduli are Voigt's averages, an upper bound. Neighbours are counted within 1.32 times the cation's usual distance to its three nearest anions, and their means are over the cations. The mean bond length averages each kind of bond's median. The formation energy is from the elements' crystals and molecules, with no correction. The electrons' responses are plain r²SCAN's. The spectrum is of independent electrons on a finer mesh, with the empty bands raised by HSE06's shift. Tauc's line is fitted where α is 30,000 to 200,000 per cm, and no gap is given where it ends well below the cells' lowest transitions. The index is at 633 nm, from ε∞ in a finite field, with that spectrum's dispersion.", "check_against_measurements": {"summary": "Against measurements on dense films and bulk glasses of oxides and oxynitrides, this method's mean error, and its root-mean-square error in a change, were: density 1% low and 5% (45 cases); Young's modulus 18% low and 21% (29 cases); index 1% high and 3% (34 cases); dielectric constant κ 3% low and 37% (76 cases); Tauc gap 13% low and 23% (31 cases, and 1 with no value). Over amorphous materials of all sorts, they were 1% high and 2% for 50 bond lengths, and 1% high and 13% for 53 coordination numbers. No formation energy or thermal conductivity was compared.", "properties": {"density": {"bar": "met", "least_change_taken_as_resolved": "12%"}, "Young's modulus": {"bar": "missed, with an error in a change of 21% (23% among films), against a bar of 11% and 64% for predicting no change", "least_change_taken_as_resolved": "26%"}, "refractive index": {"bar": "missed, with an error in a change of 4.1% among films, against a bar of 3.5% and 19% for predicting no change", "least_change_taken_as_resolved": "7%"}, "dielectric constant κ": {"bar": "missed, with an error in a change of 37% (45% among films), against a bar of 15% and 90% for predicting no change", "least_change_taken_as_resolved": "57%"}, "Tauc gap": {"bar": "missed, with an error in a change of 23%, against a bar of 9% and 39% for predicting no change", "least_change_taken_as_resolved": "26%"}, "mean bond length": {"bar": "missed, with an error in a change of 2.7% among films, against a bar of 2% and 22% for predicting no change", "least_change_taken_as_resolved": "4%"}, "mean coordination number": {"bar": "missed, with an error in a change of 13% (15% among films), against a bar of 10% and 69% for predicting no change", "least_change_taken_as_resolved": "17%"}}}, "known_limit": "In the comparison with measurements, five of nine films with much La or Zr had a calculated κ of 1.6 to 1.8 times the measured one, though two of LaLuO₃ had a third too little. So a rise in κ that comes from adding either may not be real.", "atoms_in_the_cell": {"Ge": 24, "O": 68, "Zr": 10}, "density_g_per_cm3": 4.343, "youngs_modulus_gpa": 70.558, "mean_coordination": 4.794, "mean_bond_length_angstrom": 1.892, "formation_energy_ev_per_atom": -2.259, "static_dielectric_constant": 10.006, "refractive_index": 1.832, "tauc_gap_ev": 5.055, "bulk_modulus_gpa": 53.341, "shear_modulus_gpa": 27.572, "electronic_dielectric_constant": 3.271, "hse06_gap_between_levels_at_gamma_ev": 4.786, "failures": [], "structure_from_the_learned_potential": {"cubic_cell_side_angstrom": 11.309, "positions_angstrom": {"Ge": [[8.39, 6.71, 2.685], [8.807, 1.568, 8.369], [3.671, 6.719, 1.775], [3.931, 6.32, 5.713], [4.206, 0.667, 1.743], [10.401, 2.755, 1.443], [3.996, 8.978, 6.951], [2.201, 2.957, 6.316], [7.13, 9.009, 7.304], [9.151, 3.393, 6.034], [0.468, 5.841, 9.502], [10.929, 10.386, 7.804], [5.922, 5.016, 3.482], [4.537, 4.367, 8.152], [2.095, 4.489, 3.619], [6.404, 2.342, 6.765], [1.882, 3.087, 9.532], [9.66, 7.51, 7.787], [2.529, 0.303, 7.691], [7.786, 11.266, 2.764], [6.047, 8.664, 1.618], [10.222, 1.138, 4.093], [1.308, 8.983, 2.584], [5.63, 1.753, 3.963]], "O": [[5.829, 9.173, 0.005], [4.146, 6.789, 0.069], [7.923, 7.488, 7.853], [3.192, 7.884, 5.833], [4.556, 8.151, 2.432], [8.396, 9.593, 6.281], [11.008, 10.313, 6.085], [3.192, 10.442, 6.426], [7.633, 5.186, 3.217], [5.652, 1.612, 1.81], [9.944, 6.391, 2.017], [9.906, 1.831, 5.669], [7.419, 3.394, 5.751], [2.46, 9.813, 3.577], [5.262, 1.585, 5.718], [7.838, 5.531, 10.197], [7.21, 7.277, 1.403], [5.164, 5.578, 9.469], [5.929, 3.303, 8.16], [1.659, 6.322, 10.789], [8.247, 0.692, 1.297], [6.136, 0.859, 10.462], [1.938, 7.397, 2.017], [9.33, 3.23, 7.817], [2.077, 1.17, 6.081], [4.421, 0.458, 3.58], [3.887, 0.219, 8.751], [0.49, 0.577, 3.768], [2.704, 5.101, 2.093], [10.452, 7.459, 6.175], [9.297, 10.926, 3.706], [6.575, 9.93, 8.648], [8.442, 2.314, 9.893], [2.143, 1.936, 10.744], [11.26, 8.578, 3.571], [9.77, 4.887, 5.501], [0.376, 3.986, 9.514], [3.816, 8.557, 8.684], [9.796, 2.485, 3.071], [0.834, 4.027, 6.494], [3.139, 4.314, 9.327], [1.992, 2.15, 8.071], [0.49, 5.249, 3.687], [2.512, 5.577, 5.002], [1.554, 6.464, 8.249], [7.456, 1.09, 7.397], [10.222, 5.939, 8.415], [9.085, 3.505, 0.572], [0.991, 9.883, 1.131], [6.201, 3.805, 0.287], [10.569, 5.763, 10.885], [5.236, 3.447, 3.735], [7.258, 1.144, 3.943], [3.75, 11.012, 0.392], [8.465, 7.905, 3.913], [1.198, 10.776, 8.5], [6.704, 9.909, 2.677], [10.413, 8.877, 8.594], [11.04, 1.275, 0.794], [3.774, 3.633, 6.663], [9.983, 0.348, 8.584], [5.186, 5.636, 2.011], [0.435, 3.878, 1.43], [5.369, 6.043, 4.794], [2.515, 1.151, 2.159], [5.644, 8.704, 6.408], [2.309, 2.929, 4.38], [4.225, 6.008, 7.409]], "Zr": [[9.797, 9.092, 4.876], [1.468, 0.432, 0.562], [0.235, 5.714, 5.677], [3.321, 6.691, 9.442], [2.377, 0.325, 4.232], [6.121, 5.66, 11.245], [7.172, 2.06, 0.246], [9.278, 4.365, 9.942], [0.406, 5.853, 1.344], [5.204, 10.555, 9.94]]}}, "structure_relaxed_by_dft": {"cubic_cell_side_angstrom": 11.27, "positions_angstrom": {"Ge": [[8.38, 6.679, 2.696], [8.756, 1.565, 8.316], [3.669, 6.684, 1.78], [3.928, 6.313, 5.679], [4.152, 0.649, 1.722], [10.376, 2.728, 1.421], [3.958, 8.97, 6.907], [2.186, 2.967, 6.298], [7.089, 8.972, 7.258], [9.1, 3.422, 5.988], [0.461, 5.85, 9.467], [10.889, 10.344, 7.804], [5.926, 4.994, 3.499], [4.533, 4.38, 8.133], [2.119, 4.423, 3.554], [6.344, 2.332, 6.72], [1.885, 3.101, 9.542], [9.61, 7.475, 7.756], [2.494, 0.341, 7.683], [7.77, 11.226, 2.766], [6.029, 8.635, 1.64], [10.212, 1.138, 4.098], [1.31, 8.92, 2.609], [5.593, 1.74, 3.914]], "O": [[5.823, 9.138, 0.019], [4.145, 6.784, 0.074], [7.867, 7.434, 7.785], [3.138, 7.859, 5.814], [4.537, 8.124, 2.447], [8.39, 9.575, 6.288], [11.009, 10.287, 6.082], [3.13, 10.433, 6.387], [7.641, 5.139, 3.214], [5.597, 1.615, 1.807], [9.929, 6.379, 2.019], [9.872, 1.849, 5.662], [7.358, 3.412, 5.715], [2.465, 9.744, 3.593], [5.204, 1.554, 5.675], [7.824, 5.544, 10.163], [7.207, 7.258, 1.415], [5.169, 5.583, 9.433], [5.9, 3.279, 8.138], [1.66, 6.31, 10.766], [8.224, 0.694, 1.295], [6.111, 0.84, 10.425], [1.948, 7.345, 2.028], [9.272, 3.242, 7.775], [1.984, 1.182, 6.078], [4.395, 0.418, 3.549], [3.886, 0.241, 8.7], [0.498, 0.528, 3.76], [2.716, 5.044, 2.028], [10.433, 7.445, 6.161], [9.279, 10.883, 3.707], [6.557, 9.878, 8.619], [8.402, 2.306, 9.849], [2.157, 1.943, 10.746], [11.25, 8.462, 3.615], [9.728, 4.917, 5.449], [0.373, 3.99, 9.472], [3.811, 8.572, 8.654], [9.797, 2.483, 3.066], [0.835, 4.063, 6.452], [3.136, 4.329, 9.319], [2.005, 2.177, 8.068], [0.507, 5.19, 3.617], [2.545, 5.566, 4.896], [1.558, 6.482, 8.226], [7.408, 1.074, 7.342], [10.175, 5.913, 8.388], [9.054, 3.487, 0.564], [0.962, 9.796, 1.146], [6.173, 3.797, 0.299], [10.525, 5.752, 10.855], [5.185, 3.443, 3.731], [7.235, 1.158, 3.93], [3.72, 10.935, 0.369], [8.44, 7.876, 3.929], [1.187, 10.759, 8.536], [6.689, 9.87, 2.708], [10.372, 8.831, 8.59], [10.985, 1.226, 0.777], [3.765, 3.647, 6.636], [9.937, 0.352, 8.564], [5.189, 5.626, 2.031], [0.466, 3.829, 1.377], [5.409, 6.032, 4.821], [2.457, 1.088, 2.144], [5.605, 8.702, 6.342], [2.323, 2.885, 4.362], [4.192, 6.015, 7.384]], "Zr": [[9.779, 9.071, 4.872], [1.439, 0.37, 0.51], [0.255, 5.731, 5.58], [3.315, 6.694, 9.42], [2.384, 0.293, 4.267], [6.12, 5.656, 11.216], [7.141, 2.054, 0.239], [9.247, 4.353, 9.884], [0.425, 5.815, 1.332], [5.173, 10.5, 9.901]]}}, "run_times": ["melt and quench on the learned potential PET-MAD-S 1.6, 6 runs (99 to 102 atoms): 5,476 to 8,681 s each on 4 vCPUs (AMD EPYC).", "r²SCAN+rVV10 relaxation in VASP, 6 runs (99 to 102 atoms): 754 to 2,778 s each on 16 vCPUs (AMD EPYC, Intel Xeon).", "r²SCAN response to a field in VASP, 4 runs (99 to 102 atoms): 1,684 to 2,890 s each on 16 vCPUs (AMD EPYC, Intel Xeon).", "r²SCAN+rVV10 force constants in VASP, 4 runs (99 to 102 atoms): 931 to 1,558 s each on 16 vCPUs (AMD EPYC, Intel Xeon).", "r²SCAN+rVV10 elastic constants in VASP, 6 runs (99 to 102 atoms): 1,522 to 2,620 s each on 16 vCPUs (AMD EPYC, Intel Xeon).", "HSE06 levels in VASP, 4 runs (99 to 102 atoms): 302 to 535 s each on 16 vCPUs (Intel Xeon).", "r²SCAN optical spectrum in VASP, 4 runs (99 to 102 atoms): 758 to 1,314 s each on 16 vCPUs (AMD EPYC, Intel Xeon)."]}